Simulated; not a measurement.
{"formula": "Cu2ZnSnS4", "space_group": "I-42m", "property": "point defect", "of": {"defect": "Zn on Cu's site"}, "method": {"name": "HSE06 supercell at one k-point, with the atoms held where r²SCAN left them after a search in PBEsol, and corrected for its size", "program": "VASP 6.6.1, with our DFT code for the band gap and the permittivities, and pydefect 0.10.1 for the correction", "known_error": "This sort of defect wasn't checked systematically, but donors' levels deeper than 0.1 eV were 0.3 eV from measured ones on average, and anion vacancies' 0.5 eV."}, "notes": ["Charges from +1 to −1 were calculated, in a supercell of 48 atoms whose images lie 10.1 Å apart. There, at one mean-value k-point, away from Γ, VASP relaxed nine defect structures with PBEsol, and then, with r²SCAN, the best at each charge that the defect held. A relaxation stops, often at its first step in the second functional, once it is predicted to gain under 4 meV more in the first or 8 meV in the second, and that gain is counted. One that runs out of steps may have up to 50 meV left. The size correction (after Kumagai and Oba) uses a static permittivity of 10.5 to 11.2 by axis, from our DFT code's perturbation theory with r²SCAN. That functional gives this crystal a direct gap of only 0.33 eV, so the permittivity is a rough one, from a coarse k-mesh that avoids the points of high symmetry.", "Only the nearest neighbours are listed, so longer bonds may be left out.", "A shallow level's depth isn't the hybrid's own, since the model takes its mass and permittivity from the study in r²SCAN.", "The remaining notes are on the crystal's structure and ground state.", "r²SCAN puts Cu's and Ag's filled d levels too high, so such a compound's gap is typically 0.6 to 1.1 eV too narrow, and can close."], "caution": "Some of these results are doubtful; see the notes after them.", "structure": {"cell": {"a": 5.404, "c": 10.855}, "sites": [["Cu", "4d", 0, 0.5, 0.25], ["Zn", "2a", 0, 0, 0], ["Sn", "2b", 0, 0, 0.5], ["S", "8i", 0.2424, 0.2424, 0.1328]], "relaxed_in": "r²SCAN", "starting_structure": "a calculated one from the Materials Project"}, "values": {"host_band_gap_eV": 1.16, "stable_charges": [1, 0], "transition_levels": [{"charges": "+1/0", "above_valence_band_eV": 1.14, "below_conduction_band_eV": 0.02, "kind": "shallow donor"}]}, "ground_state": {"method": "r²SCAN", "program": "our DFT code", "energy_above_hull_meV_per_atom": 5, "magnetic_order": "none"}, "notes_on_the_results": {"notes": ["VASP then ran HSE06 on two of the defect's structures and on the perfect cell, with the atoms held. Those are the states that were stable in r²SCAN or might become so, and the hybrid hasn't tested any other charge. The valence-band top is the perfect cell's highest level, moved by r²SCAN's step from its k-point to the true top, and the gap of 1.2 eV is HSE06's by our DFT code. These values leave out spin–orbit coupling, which hardly changes the ground state's gap.", "As the Fermi level rises through the gap, the defect's charge goes from +1 to 0. (+1/0) is shallow: no deeper state of its electron was found, and a hydrogen-like model with a calculated band mass of 0.15 free-electron masses binds it by roughly 0.016 eV. No negative state was found to be stable in the gap.", "Counting from the valence-band top, the study from r²SCAN's energies, in the same gap, has (+1/0) shallow, about 0.016 eV from the conduction-band bottom by a hydrogen-like model.", "At a charge of +1, it has 4 S at 2.33 Å, where Cu had 4 S at 2.30 Å.", "At a charge of −1 the extra electrons spread widely from each of the search's usual starting structures that settled in PBEsol, whose conduction band lies too low. So four distorted starting structures were relaxed again at a k-point where that band lies 0.22 eV higher. None gave a settled structure with those electrons localised in the gap. A DX centre isn't ruled out.", "Another form of this crystal is 3 meV per atom lower, so this one may be unstable to a distortion that this supercell can't hold."]}, "run_times": {"this_property": ["Our DFT code, HSE06 single point with band energies (8 atoms, 5×5×5 k-mesh, bands at 1 k-point): 46 s on 16 vCPUs (AMD EPYC).", "Our DFT code, r²SCAN single point with band energies (8 atoms, 147 k-points, bands at 4 k-points): 7 s on 4 vCPUs (AMD EPYC).", "Our DFT code, r²SCAN DFPT permittivity and Born charges with their ground state (8 atoms, 75 k-points): 5.6 min on 4 vCPUs (AMD EPYC).", "Our DFT code, r²SCAN DFPT Γ-point phonons with their ground state (8 atoms, 75 k-points): 5.6 min on 16 vCPUs (AMD EPYC).", "pydefect, finite-size charge corrections, 17 runs: 2 to 3 s each on 4 vCPUs, summing to 42 s.", "Its runs, timed or not, include those on the perfect crystal, and the semilocal search for the defect's structures."]}}